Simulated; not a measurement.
{"material": "amorphous Hf₅₉Ta₃₁Sc₁₀ oxide", "family": "amorphous high-κ oxides", "design": {"base": "Hf", "second": "Sc", "second_percent": 10, "third": "Ta", "third_percent": 31, "fourth": null, "fourth_percent": 0, "nitrogen": 0}, "nominal_atomic_percent": {"Hf": 19.0, "O": 67.79, "Sc": 3.22, "Ta": 9.98}, "method": "The learned potential PET-MAD-S 1.6 cooled 6 melts of about 100 atoms (starting temperature 4300 to 4500 K) at 95 to 99 K/ps, with its pressure corrected to DFT's, to 45% of their starting temperature, and then to 300 K in a few ps. r²SCAN+rVV10 then relaxed each glass's atoms and volume at 0 K. Springs kept the hot anions from pairing. So fast a quench leaves more disorder than a real glass has, and the composition may really crystallise or unmix. VASP then calculated the cells in r²SCAN+rVV10 at one k-point, without spin. A cell counts as relaxed if no force is over 0.15 eV/Å. A learned potential proposes how the ions follow a strain or a field, and directions in which it slides are pinned. That can leave one cell's modulus a fifth too high. The moduli are Voigt's averages, an upper bound. Neighbours are counted within 1.32 times the cation's usual distance to its three nearest anions, and their means are over the cations. The mean bond length averages each kind of bond's median. The formation energy is from the elements' crystals and molecules, whose runs had their own cutoff and k-meshes, with no correction. The electrons' responses are plain r²SCAN's. The spectrum is of independent electrons on a finer mesh, with the empty bands raised by HSE06's shift. Tauc's line is fitted where α is 30,000 to 200,000 per cm, and no gap is given where it ends well below the cells' lowest transitions. The index is at 633 nm, from ε∞ in a finite field, with that spectrum's dispersion.", "check_against_measurements": {"summary": "Against measurements on dense films and bulk glasses of oxides and oxynitrides, this method's mean error, and its root-mean-square error in a change, were: density 1% low and 5% (45 cases); Young's modulus 18% low and 21% (29 cases); index 1% high and 3% (34 cases); dielectric constant κ 3% low and 37% (76 cases); Tauc gap 13% low and 23% (31 cases, and 1 with no value). Over amorphous materials of all sorts, they were 1% high and 2% for 50 bond lengths, and 1% high and 13% for 53 coordination numbers. No formation energy or thermal conductivity was compared.", "properties": {"density": {"bar": "met", "least_change_taken_as_resolved": "12%"}, "Young's modulus": {"bar": "missed, with an error in a change of 21% (23% among films), against a bar of 11% and 64% for predicting no change", "least_change_taken_as_resolved": "26%"}, "refractive index": {"bar": "missed, with an error in a change of 4.1% among films, against a bar of 3.5% and 19% for predicting no change", "least_change_taken_as_resolved": "7%"}, "dielectric constant κ": {"bar": "missed, with an error in a change of 37% (45% among films), against a bar of 15% and 90% for predicting no change", "least_change_taken_as_resolved": "57%"}, "Tauc gap": {"bar": "missed, with an error in a change of 23%, against a bar of 9% and 39% for predicting no change", "least_change_taken_as_resolved": "26%"}, "mean bond length": {"bar": "missed, with an error in a change of 2.7% among films, against a bar of 2% and 22% for predicting no change", "least_change_taken_as_resolved": "4%"}, "mean coordination number": {"bar": "missed, with an error in a change of 13% (15% among films), against a bar of 10% and 69% for predicting no change", "least_change_taken_as_resolved": "17%"}}}, "density_g_per_cm3": {"mean": 8.521, "standard_error": 0.103, "cells": 6}, "youngs_modulus_gpa": {"mean": 132.341, "standard_error": 5.078, "cells": 6}, "refractive_index": {"mean": 2.115, "standard_error": 0.01, "cells": 4}, "static_dielectric_constant": {"mean": 19.595, "standard_error": 0.653, "cells": 4}, "tauc_gap_ev": {"mean": 4.94, "standard_error": 0.043, "cells": 4}, "mean_coordination": {"mean": 6.227, "standard_error": 0.064, "cells": 6}, "mean_bond_length_angstrom": {"mean": 2.074, "standard_error": 0.004, "cells": 6}, "formation_energy_ev_per_atom": {"mean": -3.499, "standard_error": 0.004, "cells": 6}, "reuss_lower_bound_on_youngs_modulus_gpa": 114.595, "neighbours": {"Hf": {"O": {"number": 6.421, "median_distance_angstrom": 2.112}}, "O": {"Hf": {"number": 1.794, "median_distance_angstrom": 2.112}, "Sc": {"number": 0.294, "median_distance_angstrom": 2.116}, "Ta": {"number": 0.873, "median_distance_angstrom": 1.981}}, "Sc": {"O": {"number": 6.0, "median_distance_angstrom": 2.116}}, "Ta": {"O": {"number": 5.933, "median_distance_angstrom": 1.981}}}, "spectrum": {"note": "Near and below the gap it includes the defect states that so fast a quench leaves.", "photon_energy_ev": [3.9, 4.4, 4.9, 5.4, 5.9, 6.4, 6.9, 7.4, 7.9], "epsilon_2": [0.0, 0.0, 0.022, 0.366, 1.428, 2.908, 4.266, 4.963, 5.277]}, "notes_on_the_results": {"remarks": ["HSE06's highest filled and lowest empty levels at Γ, which may be a defect's, lie 4.83, 4.95, 4.88, 4.72 eV apart in the cells. It puts the six levels on each side of the gap 1.10 eV further apart, on average, than r²SCAN does.", "Tauc's line is fitted to the cells' mean r²SCAN spectrum of independent electrons, raised by that much, where α is 30,000 to 200,000 cm⁻¹. α first reaches 10,000 cm⁻¹ at 5.15 eV and 100,000 cm⁻¹ at 5.70 eV.", "The cells' own indices are 2.095, 2.143, 2.110, 2.110, and those cells' mean density is 8.536 g/cm³."]}, "run_times": ["melt and quench on the learned potential PET-MAD-S 1.6 (with VASP's single points, to correct its pressure), 6 runs (96 to 103 atoms): 5,163 to 9,112 s each on 4 vCPUs (AMD EPYC, Intel Xeon).", "r²SCAN+rVV10 relaxation in VASP, 6 runs (96 to 103 atoms): 646 to 1,947 s each on 16 vCPUs (AMD EPYC, Intel Xeon).", "r²SCAN response to a field in VASP, 4 runs (97 to 103 atoms): 1,256 to 3,378 s each on 16 vCPUs (AMD EPYC, Intel Xeon).", "r²SCAN+rVV10 force constants in VASP, 4 runs (97 to 103 atoms): 620 to 742 s each on 16 vCPUs (AMD EPYC, Intel Xeon).", "r²SCAN+rVV10 elastic constants in VASP, 6 runs (96 to 103 atoms): 1,022 to 1,781 s each on 16 vCPUs (AMD EPYC, Intel Xeon).", "HSE06 levels in VASP, 4 runs (97 to 103 atoms): 222 to 370 s each on 16 vCPUs (AMD EPYC, Intel Xeon).", "r²SCAN optical spectrum in VASP, 4 runs (97 to 103 atoms): 426 to 1,022 s each on 16 vCPUs (AMD EPYC, Intel Xeon)."]}